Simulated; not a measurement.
{"formula": "BiRuSe", "space_group": "P2_1/c", "property": "point defect", "of": {"defect": "I on Se's site"}, "method": {"name": "r²SCAN supercell at one k-point, searched from several starting structures in PBEsol, corrected for its size, and set against HSE06's band edges", "program": "VASP 6.6.1, with our DFT code for the band edges and the permittivity, and pydefect 0.10.1 for the correction"}, "notes": ["Charges from +1 to −1 were calculated, in a supercell of 48 atoms whose images lie 9.7 Å apart. There, at one mean-value k-point, away from Γ, VASP relaxed ten defect structures with PBEsol, and then, with r²SCAN, the best at each charge that the defect held. A relaxation stops, often at its first step in the second functional, once it is predicted to gain under 4 meV more in the first or 8 meV in the second, and that gain is counted. One that runs out of steps may have up to 50 meV left. The size correction (after Kumagai and Oba) uses a static permittivity of 35 to 39 by axis.", "I₂ is taken as no richer than at 1000 K and 1 bar, and all else is at 0 K.", "Only the nearest neighbours are listed, so longer bonds may be left out.", "The remaining notes are on the crystal's structure and ground state.", "Without spin–orbit coupling, the gap in r²SCAN of a compound of Pb, Bi or Po can be far wider than the real one, as it is in PbTe and Bi₂Te₃."], "caution": "Some of these results are doubtful; see the notes after them.", "values": {"host_band_gap_eV": 0.94, "stable_charges": [1, 0], "further_charges_may_be_stable": true, "transition_levels": [{"charges": "+1/0", "above_valence_band_eV": 0.94, "below_conduction_band_eV": 0.01, "kind": "shallow donor"}], "formation_energy_with_fermi_level_at_valence_band_top_eV": {"+1": 1.18, "0": 2.11}, "formation_energy_with_fermi_level_in_mid_gap_eV": 1.65, "growth_for_these_energies": {"favours_the_defect": "most", "chemical_potentials_from_elements_at_0_K_eV": {"I": -1.06, "Se": -0.9}, "in_equilibrium_with": ["elemental Bi", "I₂ gas at 1000 K and 1 bar", "elemental Ru"]}}, "structure": {"cell": {"a": 6.55, "b": 6.444, "c": 6.568, "beta": 113.34}, "sites": [["Bi", "4e", 0.145, 0.1375, 0.3749], ["Ru", "4e", 0.2966, 0.5123, 0.3024], ["Se", "4e", 0.3524, 0.6356, 0.6761]], "relaxed_in": "r²SCAN", "starting_structure": "a calculated one, made by putting other elements into a structure from the Materials Project or the Crystallography Open Database and relaxing it with the learned potential PET-OMat"}, "ground_state": {"method": "r²SCAN", "program": "our DFT code", "energy_above_hull_meV_per_atom": 0, "magnetic_order": "none"}, "notes_on_the_results": {"notes": ["Aligned by the mean electrostatic potential, HSE06's valence-band top lies 0.33 eV below r²SCAN's, and its conduction-band bottom 0.13 eV above r²SCAN's, whose gap is 0.49 eV with the supercell's settings. These values leave out spin–orbit coupling, which narrows the ground state's gap by 0.05 eV. Unless it is said below, a deep level stays put while those edges move, so its depth changes by that edge's shift.", "The level (+1/0) is shallow: no deeper state of its electron was found by a search that began in PBEsol, and a hydrogen-like model with a calculated band mass of 0.59 free-electron masses binds it by under 0.01 eV.", "At a charge of +1, it has 3 Ru at 2.56 Å and 1 Bi at 3.00 Å, where Se had 3 Ru at 2.44 to 2.49 Å and 1 Bi at 2.84 Å.", "This method can miss carriers that trap themselves on low-spin Co in its oxides, so it may miss one on Ru here, and a shallow level may in truth be deep. At a charge of −1 the extra electrons spread widely from each of the search's usual starting structures that settled in PBEsol, whose conduction band lies too low. So four distorted starting structures were relaxed again at a k-point where that band lies 0.40 eV higher. None gave a settled structure with those electrons localised in the gap. A DX centre isn't ruled out."], "on_the_method": {"known_error": "Twenty donors' levels were 0.15 eV from measured ones on average, but the seven deeper than 0.1 eV were 0.4 off and the worst 1.4; formation energies were 0.5 eV off for Schottky and Frenkel pairs, nearly all in halides, and a like calculation of neutral oxygen vacancies was 0.8 eV off."}}, "run_times": {"this_property": ["Our DFT code, r²SCAN single point (12 atoms, 40 k-points): 11 s on 4 vCPUs (AMD EPYC).", "Our DFT code, HSE06 single point with band energies (12 atoms, 64 k-points, bands at 6 k-points): 3.3 min on 16 vCPUs (AMD EPYC).", "Our DFT code, HSE06 single point (12 atoms, 64 k-points): 2.4 min on 16 vCPUs (AMD EPYC).", "Our DFT code, r²SCAN single point with band energies (12 atoms, 80 k-points, bands at 4 k-points): 16 s on 4 vCPUs (AMD EPYC).", "Our DFT code, r²SCAN DFPT Γ-point phonons, permittivity and Born charges with their ground state (12 atoms, 150 k-points, further k-points of its own for the field's response): 4.4 min on 16 vCPUs (AMD EPYC).", "pydefect, finite-size charge corrections, 9 runs: 2 to 3 s each on 4 vCPUs (AMD EPYC), summing to 19 s.", "Its runs, timed or not, include those on the perfect crystal, and any on an element, but not those behind its hull of competing phases."]}}